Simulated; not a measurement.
{"formula": "BP", "space_group": "F-43m", "property": "a dopant's or impurity's charge states, levels and formation energy", "of": {"defect": "interstitial K"}, "series": ["Guests between the atoms in BP (F-43m)", "K between the atoms in different crystals"], "results": {"r²SCAN": {"method": {"name": "r²SCAN supercell at one k-point, searched from several starting structures in PBEsol, with more supplied afterwards, corrected for its size, and set against HSE06's band edges, with the energies of the states that are stable or nearly so from a larger supercell of 128 atoms at four k-points", "program": "VASP 6.6.1 for the supercells and the alignment of the band edges, and our DFT code for the host's permittivities, gap in HSE06 and competing phases, with our own scripts for the search, the relaxations and the size correction", "known_error": "As it's run here, against 10 measured levels of interstitials (all in Si or Ge), this method was 0.08 eV off on average, or 7% of the gap (18% at worst), where guessing mid-gap is 27% off. Any that it didn't find in the gap (2) count as at its edge. That passed our mark. The tests of the method as it's run here weren't blind: the calculation, and our rules for which values count, were refined after results on those cases had been seen, though nothing was fitted to them. Formation energies were checked only for 8 interstitial 3d metals in Si, and were 0.43 eV (16%) from measured ones on average, and mostly too low.", "formation_energies": "They are VASP's, all raised by 0.02 eV, which is our DFT code's difference from it on single points at a charge of +1, each with its own elements. That is because VASP's PAW files here are lighter."}, "values": {"host_band_gap_in_HSE06_eV": 1.96, "stable_charges": [1, 0], "further_charges_may_be_stable": true, "transition_levels": [{"charges": "+1/0", "above_valence_band_eV": null, "below_conduction_band_eV": null}], "formation_energy_with_fermi_level_at_valence_band_top_eV": {"+1": 10.45, "0": null, "-1": 14.47}, "formation_energy_with_fermi_level_in_mid_gap_eV": 11.43, "growth_for_these_energies": {"favours_the_defect": "most", "chemical_potentials_from_elements_at_0_K_eV": {"K": -0.54}, "in_equilibrium_with": ["solid B₆P from the Materials Project", "solid K₃BP₂ from the Materials Project"]}, "unpaired_electrons": {"+1": 0, "0": 1}}, "bader_charges": {"method": "Bader's partition of r²SCAN's density in our DFT code, on VASP's structures and spins, in units of e. They are usually much smaller than formal charges.", "by_the_cell's_charge": {"+1": {"guest": 0.61, "nearest_neighbours": [{"element": "B", "count": 5, "mean_charge": 0.54, "in_the_perfect_crystal": 0.68}, {"element": "P", "count": 6, "mean_charge": -0.76, "in_the_perfect_crystal": -0.68}]}}}, "second_code": {"method": "Our DFT code repeated the stable states in r²SCAN as single points on VASP's structures and spins, with its own PAW files and its own energies of the elements. It then searched each for a lower electronic state, with the spin free and the atoms held. The structures, the band edges, any change in a larger supercell and any hydrogen-like estimate are taken from the first calculation, so those aren't checked. For a localised carrier only the closed shell at its structure was repeated, since its energy is taken from that.", "formation_energy_from_the_elements_in_mid_gap": {"VASP_eV": 10.87, "dft_eV": 10.89, "difference_as_percent": 0.2}, "search_by_charge": {"+1": "It found no state more than 0.05 eV lower."}}}, "HSE06": {"method": {"name": "HSE06 supercell at one k-point, with the atoms relaxed from where r²SCAN left them after a search in PBEsol, and from the structures that were supplied afterwards, and corrected for its size, with r²SCAN's changes of energy in a larger supercell of 128 atoms at four k-points", "program": "Our DFT code, after the semilocal runs in VASP 6.6.1, with our own scripts for the search, the relaxations and the size correction", "known_error": "As it's run here, against 9 measured levels of interstitials (all in Si or Ge), this method was 0.13 eV off on average, or 12% of the gap (28% at worst), where guessing mid-gap is 26% off. Any that it didn't find in the gap (2) count as at its edge. That missed our pass mark, since it lacked over a fifth of the levels. It gave no value for 1 more. The tests of the method as it's run here weren't blind: the calculation, and our rules for which values count, were refined after results on those cases had been seen, though nothing was fitted to them."}, "values": {"host_band_gap_eV": 1.96, "stable_charges": [1, 0], "further_charges_may_be_stable": true, "transition_levels": [{"charges": "+1/0", "above_valence_band_eV": null, "below_conduction_band_eV": null}]}}, "DD-RSH-CAM": {"method": {"name": "DD-RSH-CAM supercell at one k-point, with the atoms relaxed from where r²SCAN left them after a search in PBEsol, and also from where the other hybrid did, and from the structures that were supplied afterwards, and corrected for its size, with r²SCAN's changes of energy in a larger supercell of 128 atoms at four k-points", "program": "Our DFT code, after the semilocal runs in VASP 6.6.1, with our own scripts for the search, the relaxations and the size correction", "known_error": "As it's run here, against 9 measured levels of interstitials (all in Si or Ge), this method was 0.23 eV off on average, or 20% of the gap (54% at worst), and mostly too high, where guessing mid-gap is 26% off. Any that it didn't find in the gap (2) count as at its edge. That missed our pass mark, since it lacked over a fifth of the levels. It gave no value for 1 more. The tests of the method as it's run here weren't blind: the calculation, and our rules for which values count, were refined after results on those cases had been seen, though nothing was fitted to them."}, "values": {"host_band_gap_eV": 1.95, "stable_charges": [1, 0], "further_charges_may_be_stable": true, "transition_levels": [{"charges": "+1/0", "above_valence_band_eV": null, "below_conduction_band_eV": null}]}}}, "agreement": "The functionals r²SCAN, HSE06 and DD-RSH-CAM agree that this defect can turn positive (a donor level), and that it is stable at a charge of +1 and 0. A level counts here however deep it is, and needn't dope the crystal. Further charges may be stable in each. No level has a value in two of them. Levels that aren't settled in r²SCAN, HSE06 and DD-RSH-CAM are left out of this comparison, and may differ more. These results aren't independent: they share the structures that were supplied, the hybrids otherwise start from r²SCAN's structures and spins, or from each other's, and try no other charge, and r²SCAN takes HSE06's band edges.", "formation_energy_from_the_elements_in_mid_gap": {"about": "The guest comes from its element at 0 K, and any atom that it replaces returns to its own, so no compound limits their chemical potentials. The Fermi level is in the middle of HSE06's gap, and each method has its own lowest charge there. The elements have r²SCAN's structures and magnetic orders in each method, but for weak moments and moves worth under 0.05 eV, and any change that r²SCAN found in a larger supercell is added in each. Unless it's noted otherwise, the r²SCAN and rev-vdW-DF2 values are VASP's, shifted by our DFT code's difference from it on single points in r²SCAN. The HSE06 value comes from the same code and supercells as its levels, with no dispersion forces. The rev-vdW-DF2 value comes from single points in VASP on r²SCAN's structures and spins, at each charge within 0.5 eV of the lowest in r²SCAN. HSE06's and rev-vdW-DF2's formation energies haven't been checked against measurements.", "r²SCAN": {"program": "VASP, shifted towards our DFT code", "charge": 1, "energy_eV": 10.89}, "HSE06": {"no_value": "It isn't settled in this method."}, "rev-vdW-DF2": {"program": "VASP, shifted towards our DFT code", "charge": 1, "energy_eV": 10.37}, "agreement": {"on_the_sign": "they agree", "spread_eV": 0.52, "spread_as_percent_of_the_mean_size": 5}}, "explaining_quantities": {"about": "These are for the first supercell, and the charges that came out stable, except those whose energy is only an estimate. Each functional relaxes from the last one's structure, and stops once it's predicted to gain under 8 meV more (16 in r²SCAN, after its first step), so distances may be a few hundredths of an Å off its own minimum, or still the last one's. One k-point can split bonds that should be equal, by as much as 6% for a soft centre in a narrow gap, and so a splitting of that size doesn't show a real distortion. A guest's move off its site may be false too. Orbitals are Kohn–Sham ones at the supercell's one k-point, which misses the band edges, and count from that functional's own valence-band top with no correction for the cell's charge, so they aren't transition levels. The nearest atoms needn't all be bonded.", "host_band_edges_on_r²SCAN's_structure_with_the_mean_potentials_aligned": {"r²SCAN": {"valence_band_top_eV": 0.0, "conduction_band_bottom_eV": 1.44}, "HSE06": {"valence_band_top_eV": -0.38, "conduction_band_bottom_eV": 1.58}}, "host_static_permittivity_in_r²SCAN_principal_values": [8.8, 8.8, 8.8], "r²SCAN": {"moments_and_shares": "within VASP's atomic spheres", "by_charge": {"+1": {"nearest_atoms_Å": {"B": [2.33, 2.65, 2.66, 2.68, 2.68, 2.87], "P": [2.42, 2.49, 2.8, 2.81, 2.83, 2.84]}, "largest_move_of_a_host_atom_Å": 1.45, "the_cell's_moment_μB": 0, "highest_filled_orbital": {"eV": -0.18, "percent_on_the_guest": 8}, "lowest_empty_orbital": {"eV": 1.7, "percent_on_the_guest": 9}}, "0": {"is_settled": false, "nearest_atoms_Å": {"B": [2.32, 2.63, 2.65, 2.66, 2.66, 2.83], "P": [2.42, 2.47, 2.78, 2.79, 2.83, 2.85]}, "largest_move_of_a_host_atom_Å": 1.4, "percent_of_the_trapped_carrier_on_the_guest": 9}}}, "HSE06": {"moments_and_shares": "Hirshfeld's and Voronoi's, in our DFT code", "by_charge": {"+1": {"is_settled": false, "nearest_atoms_Å": {"B": [2.32, 2.64, 2.66, 2.67, 2.68, 2.85], "P": [2.44, 2.48, 2.79, 2.82, 2.83, 2.85]}, "largest_move_of_a_host_atom_Å": 1.43, "the_cell's_moment_μB": 0, "highest_filled_orbital": {"eV": -0.14, "percent_on_the_guest": 4}, "lowest_empty_orbital": {"eV": 2.28, "percent_on_the_guest": 3}}}}, "DD-RSH-CAM": {"moments_and_shares": "Hirshfeld's and Voronoi's, in our DFT code", "by_charge": {"+1": {"is_settled": false, "nearest_atoms_Å": {"B": [2.32, 2.63, 2.66, 2.67, 2.68, 2.86], "P": [2.44, 2.48, 2.79, 2.82, 2.83, 2.85]}, "largest_move_of_a_host_atom_Å": 1.43, "the_cell's_moment_μB": 0, "highest_filled_orbital": {"eV": -0.16, "percent_on_the_guest": 4}, "lowest_empty_orbital": {"eV": 2.31, "percent_on_the_guest": 3}}}}}, "structure": {"host": {"relaxed_in": "r²SCAN", "relaxed_by": "our DFT code", "cell": {"a": 4.536}, "sites": [["B", "4a", 0, 0, 0], ["P", "4c", 0.25, 0.25, 0.25]], "starting_structure": "a measured one from the Crystallography Open Database"}, "defect_in_r²SCAN": {"supercell_vectors_Å": [[-6.804, 0.0, 6.804], [0.0, 6.804, 6.804], [-6.804, 6.804, 0.0]], "the_16_nearest_atoms_from_the_guest_by_charge_Å": {"+1": [["B", -0.57, -0.68, -2.15], ["P", 1.71, 1.67, 0.37], ["P", -1.71, -1.76, 0.38], ["B", -2.31, -0.08, 1.28], ["B", 0.08, 2.34, 1.26], ["B", 2.37, 0.03, 1.24], ["B", -0.04, -2.36, 1.27], ["P", -1.07, 1.11, 2.33], ["P", -1.13, 1.15, -2.3], ["P", 1.16, -1.12, 2.32], ["P", 1.24, -1.18, -2.27], ["B", -1.7, -1.76, -1.49], ["B", -2.21, 2.21, -1.02], ["B", 2.28, -2.28, -1.01], ["B", 0.05, 0.0, 3.49], ["P", -3.37, 1.08, 0.09]], "0, not settled": [["B", -0.53, -0.63, -2.17], ["P", 1.7, 1.69, 0.33], ["P", -1.72, -1.74, 0.34], ["B", -2.32, -0.06, 1.25], ["B", -0.04, -2.34, 1.24], ["B", 2.37, 0.06, 1.2], ["B", 0.08, 2.37, 1.21], ["P", -1.08, 1.14, 2.3], ["P", 1.16, -1.09, 2.29], ["P", -1.14, 1.16, -2.32], ["B", -1.67, -1.7, -1.53], ["P", 1.24, -1.17, -2.29], ["B", -2.2, 2.24, -1.05], ["B", 2.29, -2.23, -1.03], ["B", 0.05, 0.03, 3.46], ["P", -3.36, 1.12, 0.07]]}}}, "notes": {"on all the methods": ["Charges from +1 to −3 were calculated, in a supercell of 54 atoms whose images lie 9.6 Å apart. There, at one mean-value k-point, away from Γ, VASP relaxed 88 defect structures with PBEsol, and then, with r²SCAN, the best at each charge that the defect held. A relaxation stops, often at its first step in the second functional, once it is predicted to gain under 4 meV more in the first or 8 meV in the second (16 after its first step), and that gain is counted. One that runs out of steps may have up to 50 meV left. The size correction (after Kumagai and Oba) uses a static permittivity of 8.8. Of the structures in PBEsol, 60 began from random places, at charges of +1, 0 and −1. An earlier best structure at each such charge was also relaxed further in PBEsol, towards a tolerance of 0.2 meV. Where PBEsol left other forms near the best there, the lowest few were relaxed in r²SCAN too. Last, three in PBEsol began from the best structure of a nearby charge. That stage, with its finds carried to nearby charges, lowered the first supercell's own state by 2.16 eV at +1, 2.37 eV at 0 and 2.32 eV at −1. After all that, one more structure was supplied, since other runs of ours suggested a lower state or a further stable charge. At −1 there was one that we had relaxed from HSE06's structure in a first pass. That one was relaxed in r²SCAN in the first supercell and, if it was sound there, in the larger one, which decides. That lowered r²SCAN's own state by 0.11 eV at −1. No such find was supplied at other charges, whose changes in the larger supercell stay as they were.", "But for what was supplied, only its likeliest places and some random ones were calculated, so a lower one may have been missed.", "A guest that takes a host atom's site, and leaves that atom between the others, can count as this defect too, but the search often misses such forms. The values aren't compared with those of the two as separate defects, which may cost less.", "Only the nearest neighbours are listed, so longer bonds may be left out.", "Every value leaves out spin–orbit coupling, which in r²SCAN hardly changes the host's gap.", "The host was relaxed with its symmetry kept. On a coarser k-mesh that both codes took, VASP's gap with the supercell's PAW files differs from our DFT code's in HSE06 by −0.009 eV (−0.5%), and in DD-RSH-CAM by +0.012 eV (+0.6%).", "DD-RSH-CAM's share of exact exchange comes from the electronic permittivity in r²SCAN, and wasn't made self-consistent. Fitted to the screening in the random-phase approximation on r²SCAN's bands, its inverse range is 1.42 Å⁻¹.", "The search can still miss a lower structure. In 91 settled defects of a random sample, twelve further random starting structures at each charge that they held lowered the least energy at some Fermi level by over 0.1 eV in 11, in r²SCAN's first supercell. The median of those falls was 0.4 eV (17% of the gap), and the largest 1.9 eV. Counting unstable charges too, 27 of 424 states fell by over 0.1 eV. This record's search had one more round than was tested there, and how often that still misses a structure wasn't measured.", "To scale any error here, 0.1 eV is 5.1% of this crystal's gap in HSE06. The tests and other runs of ours that the methods' notes cite mostly used earlier builds of the programs."], "on r²SCAN": ["Aligned by the mean electrostatic potential, HSE06's valence-band top lies 0.38 eV below r²SCAN's, and its conduction-band bottom 0.14 eV above r²SCAN's, whose gap is 1.44 eV with the supercell's settings. Unless it is said below, a deep level stays put while those edges move, so its depth changes by that edge's shift.", "With r²SCAN, VASP also relaxed the states that are stable or nearly so in a larger supercell, of 128 atoms whose images lie 12.8 Å apart, and corrected them likewise. That changed their energies by +0.80 eV at +1, +0.48 eV at 0, +0.46 eV at 0 with the electron trapped and +0.79 eV at −1. In that cell they and the perfect crystal were last relaxed with four k-points in place of one, which by itself changed their energies by up to 0.20 eV, except that a state with a trapped or a widely spread carrier kept one, and takes that change from a state without it. The results include those changes, while the structures and the relaxation that follows a capture are the first cell's. Any other charge takes the change of the nearest one that was repeated without a trapped carrier. Counting from the valence-band top, the first cell alone gave (+1/0) at 1.75 eV. Not all of that is settled. A still larger cell might move (+1/0) and the formation energy by up to as much again, either way.", "It isn't known whether the defect can turn negative.", "At a charge of +1, it has 5 B at 2.33 to 2.68 Å and 6 P at 2.42 to 2.84 Å, and one B atom has moved 1.4 Å away from it, and two P have formed a bond of 2.30 Å. At a charge of 0 the defect has the localised electron. 34% of its orbital is on one B, with 9% on one K and 8% on another B nearby. The first B's 2 bonds to P, of 1.89 to 1.93 Å, shorten by 0.03 Å, and its bond to K, of 2.33 Å, shortens by 0.01 Å.", "At a charge of −1 it or the atoms near it can rearrange, but the best such structure that was found misses being stable by 0.65 eV where it comes nearest: it has 6 P at 2.45 to 2.92 Å and 6 B at 2.48 to 2.83 Å, and one B atom has moved 1.5 Å away from it, and two P have formed a bond of 2.33 Å.", "From its element at 0 K, whatever else that would form, it costs 0.54 eV less.", "The following capture's numbers are only for information, and aren't settled, since the energy of one of its two charges isn't. At a charge of 0 the defect can capture a hole from the valence-band top, which frees 1.41 eV. The atoms then move, by 0.6 amu^½ Å in mass-weighted distance, and give 0.10 eV to phonons, so the emission peaks at 1.31 eV. By the forces that set off that motion, the phonons' mean energy is 72 meV, and so the Huang–Rhys factor is 1.3. That makes the band 0.20 eV wide at half its height in the cold, and 0.21 eV at 300 K. The two states' parabolas cross 4.5 eV up, which is the classical barrier to capture without light. Any error in HSE06's gap passes into these energies.", "At a charge of 0 the electron is loosely trapped. In our tests such ones came out up to 1.1 eV deeper than in HSE06, so that charge's energy and levels aren't settled.", "These numbers aren't settled, and are only for information. With the Fermi level at the valence-band top, the formation energy came out at 11.86 eV at a charge of 0. A localised carrier's energy is from an orbital of the distorted cell without it, and moves with its band edge from r²SCAN to HSE06. Counted from the valence-band top, the runs put the level (+1/0) at 1.41 eV.", "With the Fermi level at the valence-band top, the formation energy is 19.87 eV at a charge of −2 and 23.24 eV at −3. By these runs those charges are never stable, and in a larger cell the defect may not keep them.", "The chemical potentials rest on energies at 0 K in r²SCAN, by our DFT code, of the elements, the host and any competing phases, each relaxed within its symmetry and searched for lower magnetic states in small cells. Those phases were picked from lists of known and predicted crystals by earlier calculations and learned potentials' estimates, so one may have been missed. Unmeasured cells that seem to be only the host with a little of the guest weren't counted.", "At a charge of +1, 0 and −1 the larger supercell changed the energy by far more than is usual, so the two cells may have relaxed to different structures, and the energies and levels there are less sure. The capture's numbers may then be far off, since its energy includes that change, and its relaxation is the first cell's."], "on HSE06": ["Our DFT code then relaxed the perfect cell and seven of the defect's structures in HSE06, on the same lattice. The perfect cell's atoms hardly moved. The valence-band top is the perfect cell's highest level, moved by HSE06's step from its k-point to the true top, and the gap of 2.0 eV is HSE06's by our DFT code.", "At each structure's end our DFT code searched for a lower electronic state, with the net spin free. The atoms were held in that search, so it can miss a state that is lower only once they have moved. For the states that count it found none more than 0.03 eV lower.", "Last, this hybrid relaxed the defect straight from each supplied structure. At −1 that gave no clearly lower state that is counted.", "With r²SCAN, VASP also relaxed the states that are stable or nearly so in a larger supercell, of 128 atoms whose images lie 12.8 Å apart, and corrected them likewise. That changed their energies by +0.80 eV at +1, +0.46 eV at 0 and +0.79 eV at −1. In that cell they and the perfect crystal were last relaxed with four k-points in place of one, which by itself changed their energies by up to 0.20 eV, except that a state with a trapped or a widely spread carrier kept one, and takes that change from a state without it. HSE06 wasn't run in that cell, and its energies at those charges are given the same changes. A still larger cell might move a level by up to as much again, either way. Any other charge takes the change of the nearest one that was repeated without a trapped carrier. Where its own electron is spread and not trapped, that state takes the change of the one without it.", "As the Fermi level rises through the gap, the defect's charge goes from +1 to 0. (+1/0) isn't settled: at a charge of 0, the study in r²SCAN, with self-interaction taken out, traps its electron, and the hybrid binds it less than that study does, and by under 0.6 eV if at all, starting from a structure from that study. It isn't known whether the defect can turn negative.", "Counting from the valence-band top, the study from r²SCAN's energies, in the same gap, has (+1/0) at 1.41 eV. That study's energy at a charge of 0 isn't plain r²SCAN's, whose self-interaction tends to spread a carrier. The trapped electron's energy is taken from its orbital, as calculated in the same structure without that carrier. Not all of that study's levels are settled.", "At a charge of +1, it has 5 B at 2.32 to 2.68 Å and 5 P at 2.44 to 2.83 Å, and one B atom has moved 1.4 Å away from it, and two P have formed a bond of 2.29 Å.", "At a charge of −1 it can rearrange, but the best such structure that was found misses being stable by 0.21 eV where it comes nearest: it has 6 P at 2.46 to 2.92 Å and 7 B at 2.48 to 2.99 Å, and one B atom has moved 1.5 Å away from it, and two P have formed a bond of 2.34 Å.", "The defect's own relaxation in HSE06 gained 0.01 eV at +1, 0.25 eV at −1, 0.00 eV at −2 and 0.00 eV at −3. With self-interaction taken out, the study in r²SCAN traps an electron 0.55 eV from the conduction-band bottom, at a charge of 0. Methods can differ by half an eV or more on such a carrier, even on one structure.", "These further numbers aren't settled. A state at a charge of 0 isn't counted, since a carrier is bound less than in r²SCAN with its self-interaction taken out. If it is counted, then by HSE06's own states, at +1, 0, −1, −2 and −3, (+1/0) lies 0.19 eV below the conduction-band bottom. The energy of so spread an electron depends on the cell. At its one k-point, the perfect crystal's lowest empty level lies 0.60 eV above the conduction-band bottom, and the electron gains up to 0.21 eV by exchange with itself.", "No starting structure in the search itself put a second electron into the first one's distortion, so a state with two may lie lower than any here, which would deepen its level or add one.", "At a charge of +1, 0 and −1 the larger supercell changed the energy by far more than is usual, so the two cells may have relaxed to different structures, and the energies and levels there are less sure."], "on DD-RSH-CAM": ["Our DFT code then relaxed the perfect cell and eight of the defect's structures in DD-RSH-CAM, on the same lattice. The perfect cell's atoms hardly moved. The valence-band top is the perfect cell's highest level, moved by DD-RSH-CAM's step from its k-point to the true top, and the gap of 2.0 eV is DD-RSH-CAM's by our DFT code. DD-RSH-CAM's share of exact exchange falls from 100% at short range to 11% at long range, which is the inverse of the crystal's electronic permittivity, and is half way between at 0.3 Å.", "At each structure's end our DFT code searched for a lower electronic state, with the net spin free. The atoms were held in that search, so it can miss a state that is lower only once they have moved. For the states that count it found none more than 0.03 eV lower.", "At a charge of −1 the defect was also relaxed from the structure and spin that it has in HSE06, which gave the state that counts, whose gain on relaxing is from there. Last, this hybrid relaxed the defect straight from each supplied structure. At −1 that gave no clearly lower state that is counted.", "With r²SCAN, VASP also relaxed the states that are stable or nearly so in a larger supercell, of 128 atoms whose images lie 12.8 Å apart, and corrected them likewise. That changed their energies by +0.80 eV at +1, +0.46 eV at 0 and +0.79 eV at −1. In that cell they and the perfect crystal were last relaxed with four k-points in place of one, which by itself changed their energies by up to 0.20 eV, except that a state with a trapped or a widely spread carrier kept one, and takes that change from a state without it. DD-RSH-CAM wasn't run in that cell, and its energies at those charges are given the same changes. A still larger cell might move a level by up to as much again, either way. Any other charge takes the change of the nearest one that was repeated without a trapped carrier. Where its own electron is spread and not trapped, that state takes the change of the one without it.", "As the Fermi level rises through the gap, the defect's charge goes from +1 to 0. (+1/0) isn't settled: at a charge of 0, the study in r²SCAN, with self-interaction taken out, traps its electron, and the hybrid binds it less than that study does, and by under 0.6 eV if at all, starting from a structure from that study. It isn't known whether the defect can turn negative.", "Counting from the valence-band top, the study from r²SCAN's energies, in HSE06's gap of 2.0 eV, has (+1/0) at 1.41 eV. That puts (+1/0) 0.55 eV below HSE06's conduction-band bottom. That study's energy at a charge of 0 isn't plain r²SCAN's, whose self-interaction tends to spread a carrier. The trapped electron's energy is taken from its orbital, as calculated in the same structure without that carrier. Not all of that study's levels are settled.", "At a charge of +1, it has 5 B at 2.32 to 2.68 Å and 5 P at 2.44 to 2.83 Å, and one B atom has moved 1.4 Å away from it, and two P have formed a bond of 2.29 Å.", "At a charge of −1 it can rearrange, but the best such structure that was found misses being stable by 0.24 eV where it comes nearest: it has 6 P at 2.45 to 2.92 Å and 6 B at 2.48 to 2.83 Å, and one B atom has moved 1.5 Å away from it, and two P have formed a bond of 2.32 Å.", "The defect's own relaxation in DD-RSH-CAM gained 0.01 eV at +1, 0.00 eV at −1, 0.00 eV at −2 and 0.00 eV at −3. With self-interaction taken out, the study in r²SCAN traps an electron 0.55 eV from the conduction-band bottom, at a charge of 0. Methods can differ by half an eV or more on such a carrier, even on one structure.", "These further numbers aren't settled. A state at a charge of 0 isn't counted, since a carrier is bound less than in r²SCAN with its self-interaction taken out. If it is counted, then by DD-RSH-CAM's own states, at +1, 0, −1, −2 and −3, (+1/0) lies 0.18 eV below the conduction-band bottom. The energy of so spread an electron depends on the cell. At its one k-point, the perfect crystal's lowest empty level lies 0.59 eV above the conduction-band bottom, and the electron gains up to 0.25 eV by exchange with itself.", "No starting structure in the search itself put a second electron into the first one's distortion, so a state with two may lie lower than any here, which would deepen its level or add one.", "At a charge of +1, 0 and −1 the larger supercell changed the energy by far more than is usual, so the two cells may have relaxed to different structures, and the energies and levels there are less sure."]}, "run_times": ["HSE06 single point, with a search for lower states, in our DFT code (54 atoms): 39 s on 8 vCPUs (AMD EPYC).", "HSE06 relaxation, with a search for lower states, in our DFT code, 8 runs (54 to 55 atoms): 28 to 101 s each on 8 vCPUs (AMD EPYC, Intel Xeon).", "HSE06 band edges of the host in our DFT code (2 atoms): 4 s on 16 vCPUs (AMD EPYC).", "DD-RSH-CAM single point, with a search for lower states, in our DFT code (54 atoms): 41 s on 8 vCPUs (AMD EPYC).", "DD-RSH-CAM relaxation, with a search for lower states, in our DFT code, 9 runs (54 to 55 atoms): 19 to 172 s each on 8 vCPUs (AMD EPYC, Intel Xeon).", "DD-RSH-CAM band edges of the host in our DFT code (2 atoms): 5 s on 16 vCPUs (AMD EPYC).", "HSE06 single point of a reference in our DFT code (1 atoms): 9 s on 8 vCPUs (AMD EPYC).", "r²SCAN single point, with a search for lower states, in our DFT code, 3 runs (54 to 55 atoms): 16 to 44 s each on 8 vCPUs (AMD EPYC, Intel Xeon).", "r²SCAN single point of a reference in our DFT code (1 atoms): 4 s on 8 vCPUs (AMD EPYC)."]}